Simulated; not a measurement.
{"formula": "Rb2LiAmBr6", "space_group": "Fm-3m", "property": "magnetic ordering temperature, exchange couplings and magnons", "method": {"name": "r²SCAN+rVV10 fit to collinear orders' energies, with a classical Monte Carlo", "program": "The DFT code and UppASD 6.0.2", "known_error": "Our tests had too few crystals with such spins to give its error."}, "notes": ["These values belong to the calculated collinear order, which may well not be the real one, and another order would have others.", "The couplings are from the energies of collinear orders, with the relaxed crystal held. 8 runs were made, in cells of up to 40 atoms. The k-meshes have 16 to 36 points. The order's distortion, which is averaged out of the structure, is left out of these runs too. It lowers the calculated order, so the model can understate that order's stability and its ordering temperature.", "The Curie–Weiss temperature is much rougher than an ordering temperature, and can have the wrong sign where couplings compete.", "With the same couplings, quantum spins S would have mean-field and Curie–Weiss temperatures (S + 1)/S times as large as these classical ones.", "The remaining notes are on the crystal's structure and ground state.", "Nearly all the compounds of Am from which the hull is built are copies of like elements' compounds, so a missing competing phase is likelier than usual.", "A partly filled 5f shell has several states in r²SCAN, and a calculation can end in one that is up to 0.1 eV per atom above the lowest, with another gap and another ranking of the magnetic orders. In our tests against measurement, r²SCAN bound trivalent americium too weakly, by about 0.8 eV for each Am atom, and tetravalent by 0.4. So it can make americium divalent where it really isn't.", "The ground state's moments on americium are the spins alone, without the orbital moments that spin–orbit coupling brings. In trivalent americium, the usual kind, the orbital moment cancels the spin, so americium may really have no moment.", "r²SCAN puts the filled 5f levels of americium too high and the empty ones too low, so the real gap may be much wider than r²SCAN's, as it was by 1.5 to 2 eV in our tests of three dioxides.", "r²SCAN+rVV10 can choose the wrong magnetic order, or give one to a crystal that really has none."], "caution": "Some of these results are doubtful; see the notes after them.", "values": {"curie_temperature_K": null}, "structure": {"cell": {"a": 10.977}, "sites": [["Rb", "8c", 0.25, 0.25, 0.25], ["Li", "4a", 0, 0, 0], ["Am", "4b", 0.5, 0.5, 0.5], ["Br", "24e", 0.2427, 0, 0]], "relaxed_in": "r²SCAN+rVV10", "starting_structure": "a guess, made by putting other elements into another crystal's structure, with its cell estimated from like compounds, by learned potentials and a fit to DFT's volumes"}, "ground_state": {"method": "r²SCAN+rVV10", "program": "dft", "energy_above_hull_meV_per_atom": 44, "magnetic_order": "ferromagnetic", "kind_of_order_is_decided_in_this_method": false}, "notes_on_the_results": {"notes": ["The fit is too poor for any of the figures below to be given as a value. Such a misfit comes from couplings of more than two spins, from orbitals that are filled differently in different orders, or from longer couplings than could be fitted.", "They are fitted to E = −Σ J e·e over pairs of unit vectors, so a positive J favours parallel spins. There is 1 coupling, out to 7.8 Å, which takes in those of longer bonds. The fit misses the energies by 30 meV per spin, where those energies span 72 meV per spin. The spins are Am 6.0 μB, by the orders' net moments. Spin–orbit coupling is left out, and the functional describes the f moments of Am badly, so what follows may be far from the truth.", "The chief couplings in meV, each with the first atom's number of such neighbours: Am–Am −0.92 (12 at 7.76 Å).", "All of one atom's couplings add up to: Am −11.1 meV.", "Cooled in UppASD, the model ends in a spiral or canted state, 7.4 meV per spin below this order. In that state the Am–Am pairs at 7.76 Å that are parallel in this order have a mean cosine of −0.33. The gain is under twice what the fit misses its own energies by, so it doesn't show which state is really lower.", "In a classical Monte Carlo (UppASD) the cooled state orders at 4.9 K, against 14 K in mean field. That state isn't the collinear order that was calculated. In one direction its order has next to no stiffness, since its layers or chains are hardly coupled or since couplings cancel, and a lone layer or chain of such spins never quite orders. So the Monte Carlo's figure is only an estimate: the temperature at which the order spreads across the finite sample that was simulated, or across one of its layers. Whether and where the real crystal orders would depend on its anisotropy and on quantum fluctuations, which are left out. The Curie–Weiss temperature is −43 K for these classical spins.", "The remaining notes are on the crystal's structure and ground state.", "The magnetic order is undecided, since the lowest states are too close to rank with confidence.", "A distortion to a lower symmetry strains the crystal by up to 1.3% and shifts atoms by up to 0.03 Å, which is averaged out in the structure that is given."]}, "run_times": {"this_property": ["r²SCAN+rVV10 single point, 8 runs (spin-polarised): from 20 s (20 atoms, 36 k-points) to 3.9 min (40 atoms, 16 k-points) on 16 vCPUs, summing to 12 min.", "UppASD, classical Heisenberg Monte Carlo temperature scan with the model's ground state (1 spin and 6 couplings per cell, supercells of some thousands of spins): 32 s on 16 vCPUs (AMD EPYC).", "Together these used 3.4 vCPU-hours."]}}